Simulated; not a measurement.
{"formula": "C3H9IN6O", "space_group": "P-1", "property": "relaxed structure and formation energy", "method": {"name": "r²SCAN+rVV10", "program": "dft", "known_error": "On molecular and organic crystals with hydrogen in our tests, none with a Hubbard U, it put 14 formation energies 0.1 eV per atom below their measured enthalpies, and made volumes 5% too small, on average. Its competing phases and elements may have used any of our builds. Put on one zero, their energies agreed within 0.13 meV per atom in nine of ten, but about one magnetic run in fifty ended in another state."}, "notes": ["The values with spin–orbit coupling rest on a further run, with no atom moved. All the others leave it out.", "The hull is built from a list of measured and predicted phases of these elements, in the same method. Most of those were relaxed by a learned potential and then loosely by DFT, which in a few left the potential's cell as it was.", "The formation energy leaves out zero-point energy, which matters with so much hydrogen, and in our tests those of compounds rich in N–H bonds lay 0.06 to 0.19 eV per atom below their measured enthalpies.", "The cohesive energy is relative to free atoms, and not to free molecules.", "The groups are judged by their atoms' distances, and leave out bonds to metals.", "A label such as C1 counts that element's sites, in the structure's order.", "The formation energy is relative to graphite, H₂ molecules, O₂ molecules, N₂ molecules and solid I₂.", "Our list of phases has no other structure of this formula, so none was compared.", "In a crystal of molecules, the gap in r²SCAN+rVV10 was typically 35 to 45% narrower than by G₀W₀ in our tests.", "With spin–orbit coupling a gap in r²SCAN+rVV10 is usually too narrow, so it needn't be nearer the real one than the gap without."], "values": {"formation_energy_eV_per_atom": -0.387, "energy_above_hull_meV_per_atom": 26, "cohesive_energy_eV_per_atom": 4.25, "band_gap_eV": 3.92, "gap_is_direct": false, "least_direct_gap_eV": 3.96, "density_g_per_cm3": 2.17, "volume_Å3_per_atom": 10.43, "magnetic_order": "none", "formation_energy_with_spin_orbit_eV_per_atom": -0.386, "band_gap_with_spin_orbit_eV": 3.73, "least_direct_gap_with_spin_orbit_eV": 3.77, "covalent_groups_of_non_metals_per_formula_unit": {"C3H7N6": 1, "H2O": 1}, "dimensions_of_bonding": 0, "is_polar": false, "nearest_neighbours_Å": {"H–O": 0.97, "H–N": 1.01, "C–N": 1.32, "H–I": 2.65}, "neighbours": {"C1, C2 and C3": "3 N at 1.32 to 1.36 Å", "H1": "1 N at 1.04 Å, facing 1 O at 1.67 Å (N–H···O 175°)", "H2 and H9": "1 N at 1.02 to 1.03 Å, facing 1 N at 1.93 Å (N–H···N 175 to 179°)", "H3 and H7": "1 N at 1.01 Å, facing 1 I at 2.77 to 3.00 Å (N–H···I 122 to 161°)", "H4": "1 N at 1.01 Å, facing 1 O at 2.70 Å (N–H···O 128°)", "H5": "1 O at 0.97 Å, facing 1 I at 2.88 Å (O–H···I 145°)", "H6": "1 O at 0.97 Å, facing 1 I at 2.65 Å (O–H···I 146°)", "H8": "1 N at 1.01 Å, facing 1 I at 2.72 Å (N–H···I 151°)", "O": "2 H at 0.97 Å (107° apart)", "N1": "1 H at 1.04 Å and 2 C at 1.36 Å (C–N–C 119°)", "N2, N4 and N6": "2 H at 1.01 to 1.03 Å (117 to 119° apart) and 1 C at 1.32 to 1.33 Å", "N3 and N5": "2 C at 1.32 to 1.35 Å (116° apart)", "I": "4 H at 2.65 to 2.80 Å"}, "lowest_mixture_of_other_formulas": [{"formula": "NH4I", "space_group": "P4/nmm", "share_of_atoms": 0.3, "formation_energy_eV_per_atom": -0.499, "structure_is_from": "the Materials Project"}, {"formula": "NH4CH2O2N", "space_group": "Ibam", "share_of_atoms": 0.275, "formation_energy_eV_per_atom": -0.731, "structure_is_from": "the Materials Project"}, {"formula": "C3H6N6", "space_group": "P2_1/c", "share_of_atoms": 0.25, "formation_energy_eV_per_atom": -0.23}, {"formula": "N2", "space_group": "P4_2/mnm", "share_of_atoms": 0.1, "formation_energy_eV_per_atom": -0.047, "structure_is_from": "the Materials Project"}, {"formula": "C", "share_of_atoms": 0.075}], "energy_above_that_mixture_meV_per_atom": 26}, "measured": ["Measured at an unlisted temperature: a = 6.065 Å, b = 7.037 Å, c = 11.413 Å, α = 104.02°, β = 93.95° and γ = 109.08° (Zhao and Shi, Acta Crystallographica E, 2010; COD 2226106). The relaxed volume is 5.4% smaller. In the measured cell, the relaxed fractional coordinates put every atom but H within 0.22 Å of its measured place, and every H within 0.34 Å. A measured place of H is often rough, above all where it was found with X-rays, which hardly see H and put it too near the atom that it is bonded to.", "Measured: volume 11.02 Å³/atom (293 K, diffraction)."], "structure": {"cell": {"a": 6.355, "b": 6.655, "c": 11.077, "alpha": 106.44, "beta": 95.16, "gamma": 108.7}, "sites": [["C", "2i", 0.0403, 0.3305, 0.1328], ["C", "2i", 0.2021, 0.1038, 0.2057], ["C", "2i", 0.2941, 0.2072, 0.0331], ["H", "2i", 0.0266, 0.7628, 0.707], ["H", "2i", 0.1174, 0.4752, 0.917], ["H", "2i", 0.1362, 0.0158, 0.3641], ["H", "2i", 0.1832, 0.5451, 0.7801], ["H", "2i", 0.2228, 0.595, 0.5574], ["H", "2i", 0.2725, 0.8487, 0.5768], ["H", "2i", 0.3246, 0.9151, 0.2873], ["H", "2i", 0.3896, 0.2705, 0.8729], ["H", "2i", 0.5105, 0.1026, 0.9272], ["O", "2i", 0.1661, 0.7156, 0.5873], ["N", "2i", 0.0609, 0.2215, 0.2178], ["N", "2i", 0.0996, 0.5586, 0.8539], ["N", "2i", 0.1544, 0.3239, 0.0381], ["N", "2i", 0.2114, -0.0065, 0.2873], ["N", "2i", 0.3218, 0.0944, 0.1137], ["N", "2i", 0.414, 0.2014, 0.9411], ["I", "2i", 0.3995, 0.2897, 0.6314]], "relaxed_in": "r²SCAN+rVV10", "before_relaxation": {"source": "a measured one from the Crystallography Open Database", "space_group": "P-1", "cell": {"a": 6.065, "b": 7.037, "c": 11.413, "alpha": 104.02, "beta": 93.95, "gamma": 109.08}, "sites": [["C", "2i", 0.0501, 0.3467, 0.1378], ["C", "2i", 0.2089, 0.1248, 0.2096], ["C", "2i", 0.2903, 0.2053, 0.0329], ["H", "2i", 0.0039, 0.7463, 0.7159], ["H", "2i", 0.101, 0.4724, 0.9], ["H", "2i", 0.1496, 0.0424, 0.3551], ["H", "2i", 0.1525, 0.5246, 0.7835], ["H", "2i", 0.207, 0.591, 0.551], ["H", "2i", 0.231, 0.801, 0.57], ["H", "2i", 0.3088, 0.9496, 0.2879], ["H", "2i", 0.3839, 0.2467, 0.8825], ["H", "2i", 0.4856, 0.1075, 0.9287], ["O", "2i", 0.1721, 0.6912, 0.5884], ["N", "2i", 0.0704, 0.2435, 0.2227], ["N", "2i", 0.0833, 0.5365, 0.8468], ["N", "2i", 0.1572, 0.328, 0.04], ["N", "2i", 0.2242, 0.0275, 0.2941], ["N", "2i", 0.323, 0.103, 0.1154], ["N", "2i", 0.3993, 0.184, 0.9369], ["I", "2i", 0.3928, 0.2692, 0.6341]]}}, "notes_on_the_results": {"notes": ["DFT reaches this structure both by itself and after a learned potential has taken the relaxation's first steps. No distortion of lower symmetry was looked for, except any that an order of spins or orbitals brings, so the crystal may be unstable against one.", "Its volume ends 5% smaller than in the measured structure from which it began. The calculation leaves out thermal and zero-point expansion.", "Through its 3 N, each C shares corners with 2 C (C–N–C 116 to 119°). That count leaves out O and I.", "The strongest bonds, judged by their lengths, form separate C₃H₇N₆ and H₂O groups and single I atoms, and the shortest contact between those is H–O at 1.67 Å. Between atoms other than H it is O–N at 2.71 Å.", "The relaxed crystal is itself among the listed phases, one from the Materials Project, and the Materials Project or the COD lists a sample in its space group.", "No moments survive from a start with parallel spins.", "The band gap is indirect, from a point near k = (−0.57, 0.21, 0.2) to the zone-boundary point k = (0, 0.5, −0.5). The least direct gap lies at a point near k = (0.05, −0.42, 0.25). Here k is in the reciprocal axes of the conventional cell."]}, "run_times": {"relaxation_and_ground_state": ["The learned potential PET-MAD, first guess at the structure, which DFT may not use (40 atoms): 23 s on 4 vCPUs (Intel Xeon).", "r²SCAN+rVV10 single point, 3 runs (40 atoms): from 6 s (18 k-points) to 11 s (24 k-points, spin-polarised) on 16 vCPUs (AMD EPYC), summing to 25 s.", "r²SCAN+rVV10 relaxation, 5 runs (40 atoms): from 7 s (18 k-points, 2 steps) to 23 s (24 k-points, 13 steps) on 16 vCPUs (AMD EPYC), summing to 72 s.", "r²SCAN+rVV10 single point with band energies, 2 runs (40 atoms, 24 k-points): 12 s (bands at 39 k-points) and 15 s (bands at 112 k-points) on 16 vCPUs (AMD EPYC).", "r²SCAN+rVV10+SOC single point with band energies, 2 runs (40 atoms, 18 k-points): 14 s (with a search for the band edges over many further k-points) and 20 s (bands at 14 k-points) on 16 vCPUs (AMD EPYC).", "Together these used 44 vCPU-minutes."]}}